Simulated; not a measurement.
{"formula": "PtSnSe", "space_group": "Pca2_1", "property": "point defect", "of": {"defect": "As on Se's site"}, "method": {"name": "r²SCAN supercell at one k-point, searched from several starting structures in PBEsol, corrected for its size, and set against HSE06's band edges", "program": "VASP 6.6.1, with our DFT code for the band edges and the permittivity, and pydefect 0.10.1 for the correction", "known_error": "Twenty-four acceptors' levels were 0.26 eV from measured ones on average, and mostly too deep; formation energies were 0.5 eV off for Schottky and Frenkel pairs, nearly all in halides, and a like calculation of neutral oxygen vacancies was 0.8 eV off."}, "notes": ["Charges from +1 to −1 were calculated, in a supercell of 48 atoms whose images lie 10.9 Å apart. There, at one mean-value k-point, away from Γ, VASP relaxed eight defect structures with PBEsol, and then, with r²SCAN, the best at each charge that the defect held. A relaxation stops, often at its first step in the second functional, once it is predicted to gain under 4 meV more in the first or 8 meV in the second, and that gain is counted. One that runs out of steps may have up to 50 meV left. The size correction (after Kumagai and Oba) uses a static permittivity of 25 to 29 by axis.", "This method can miss carriers that trap themselves on low-spin Co in its oxides, so it may miss one on Pt here, and a shallow level may in truth be deep.", "Only the nearest neighbours are listed, so longer bonds may be left out."], "caution": "The crystal's structure or ground state is in some doubt; see the notes after the results.", "structure": {"cell": {"a": 6.319, "b": 6.335, "c": 6.297}, "sites": [["Pt", "4a", 0.0009, 0.2457, 0], ["Sn", "4a", 0.1207, 0.6276, 0.1201], ["Se", "4a", 0.1223, 0.1286, 0.3783]], "relaxed_in": "r²SCAN", "starting_structure": "a calculated one from the Materials Cloud three-dimensional crystals database, as copied in the data set Massive Atomic Diversity"}, "values": {"host_band_gap_eV": 0.64, "stable_charges": [0, -1], "transition_levels": [{"charges": "0/-1", "above_valence_band_eV": 0.01, "below_conduction_band_eV": 0.64, "kind": "shallow acceptor"}], "formation_energy_with_fermi_level_at_valence_band_top_eV": {"0": 0.9, "-1": 0.91}, "formation_energy_with_fermi_level_in_mid_gap_eV": 0.59, "growth_for_these_energies": {"favours_the_defect": "most", "chemical_potentials_from_elements_at_0_K_eV": {"As": -0.38, "Se": -0.7}, "in_equilibrium_with": ["solid PtSn from the Materials Project", "solid PtAs₂ from the Materials Project", "solid SnSe from the Materials Project"]}}, "ground_state": {"method": "r²SCAN", "program": "our DFT code", "energy_above_hull_meV_per_atom": 0, "magnetic_order": "none"}, "notes_on_the_results": {"notes": ["Aligned by the mean electrostatic potential, HSE06's valence-band top lies 0.18 eV below r²SCAN's, and its conduction-band bottom 0.03 eV above r²SCAN's, whose gap is 0.43 eV with the supercell's settings. These values leave out spin–orbit coupling, which hardly changes the ground state's gap. Unless it is said below, a deep level stays put while those edges move, so its depth changes by that edge's shift.", "The level (0/−1) is shallow: no deeper state of its hole was found by a search that began in PBEsol, and a hydrogen-like model with a calculated band mass of 0.34 free-electron masses binds it by under 0.01 eV.", "At a charge of −1, it has 3 Pt at 2.55 to 2.58 Å and 1 Sn at 2.63 Å, where Se had 3 Pt at 2.61 Å and 1 Sn at 2.66 Å.", "The remaining notes are on the crystal's structure and ground state.", "In r²SCAN, a gap as narrow as this crystal's is often half the real one, or less."]}, "run_times": {"this_property": ["Our DFT code, r²SCAN single point (12 atoms, 36 k-points): 12 s on 4 vCPUs (AMD EPYC).", "Our DFT code, HSE06 single point with band energies, 2 runs (12 atoms, 54 k-points): 1.8 min (bands at 1 k-point) and 2.9 min (bands at 6 k-points) on 16 vCPUs (AMD EPYC).", "Our DFT code, HSE06 single point (12 atoms, 54 k-points): 75 s on 16 vCPUs (AMD EPYC).", "Our DFT code, r²SCAN single point with band energies (12 atoms, 5×5×5 k-mesh, bands at 4 k-points): 19 s on 4 vCPUs (AMD EPYC).", "Our DFT code, r²SCAN DFPT Γ-point phonons, permittivity and Born charges with their ground state (12 atoms, 150 k-points, 576-point k-mesh for the density and further k-points of its own for the field's response): 5.6 min on 16 vCPUs (AMD EPYC).", "pydefect, finite-size charge corrections, 7 runs: 2 s each on 4 vCPUs (Intel Xeon), summing to 14 s.", "Its runs, timed or not, include those on the perfect crystal, and any on an element, but not those behind its hull of competing phases."]}}